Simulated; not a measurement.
{"formula": "YTaFe4", "space_group": "F-43m", "property": "magnetic moments under pressure", "method": {"name": "r²SCAN, from cells of slightly less and more volume with the shape and atoms relaxed, at 0 K", "program": "dft", "known_error": "In our tests of r²SCAN on three strongly magnetic metals, the net moment's fall with pressure was within 12% of the measured one in two of them, but three times too small in YFe₂, and in 29 crystals whose d ln m/d ln V was 1 or more, another meta-GGA found no magnetic order in half, and typically differed by a factor of two in the rest."}, "notes": ["The values leave out spin–orbit coupling.", "The remaining notes are on the crystal's structure and ground state.", "r²SCAN puts the magnetic metals Cr, Fe and Co too low in energy beside many of their compounds, so one that has been made can seem unstable, most of all where that element is among its competing phases.", "The magnetic orders were compared without spin–orbit coupling, which is strong on Ta, and can change which is lowest.", "r²SCAN can give a metal moments that are too large, or that the real one lacks, and can choose the wrong order."], "values": {"log_moment_slope_with_log_volume": 1.11, "hydrostatic_bulk_modulus_GPa": 130}, "structure": {"cell": {"a": 7.11}, "sites": [["Y", "4a", 0, 0, 0], ["Ta", "4c", 0.25, 0.25, 0.25], ["Fe", "16e", 0.6246, 0.6246, 0.6246]], "relaxed_in": "r²SCAN", "starting_structure": "a calculated one from the Alexandria database"}, "ground_state": {"method": "r²SCAN", "program": "dft", "energy_above_hull_meV_per_atom": 100, "magnetic_order": "ferrimagnetic"}, "notes_on_the_results": {"notes": ["With 2% less and more volume (steps of 0.02 in ln V), and the shape and atoms relaxed, in the same magnetic order, the pressure changes by +2.71 and −2.51 GPa, which is a bulk modulus of 130 GPa.", "The integral of the spin density's size, which is 2.16 μB per atom, changes by −2.26% when squeezed and by +2.19% when stretched, so d ln m/d ln V is 1.11. The net moment changes by −0.122 and +0.116 μB per formula unit."]}, "run_times": {"this_property": ["r²SCAN relaxation in a fixed cell, 3 runs (6 atoms, 1,024 k-points, spin-polarised): from 8 s (1 step) to 16 s (3 steps) on 16 vCPUs (Intel Xeon), summing to 35 s."]}}